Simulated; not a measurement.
{"formula": "Li2AgNpSe4", "space_group": "P2/m", "property": "Bader charges", "method": {"name": "r²SCAN, with Bader's analysis of the density", "program": "our DFT code", "known_error": "In our tests on over 100 crystals, our DFT code's and VASP's mean charges of an element differed by 0.01 e in the median, and by about 0.3 e at most, in perchlorates, where our DFT code's match a calculation with all the electrons."}, "notes": ["Sites are numbered by element in the order of the structure's list, and are given only where an element's atoms differ by 0.05 e or more.", "A Bader charge is not an oxidation state: in a salt it's usually smaller, and in an alloy it also counts how the atoms share the space.", "Our own script averages the atoms' charges, and gives any maximum of the density on a bond between two like atoms of a non-metal or metalloid to those atoms.", "Electrons between the atoms, as in an electride, count as an atom's unless the density has a maximum there.", "The remaining notes are on the crystal's structure and ground state.", "A partly filled 5f shell has several states in r²SCAN, and a calculation can end in one that is up to 0.1 eV per atom above the lowest, with another gap and another ranking of the magnetic orders.", "The ground state's moments on neptunium are the spins alone, without the orbital moments that spin–orbit coupling brings. The real moments on neptunium, and their order, may be quite different, or they may vanish.", "r²SCAN puts the filled 5f levels of neptunium too high and the empty ones too low, which can close a gap.", "r²SCAN can give a metal moments that are too large, or that the real one lacks, and can choose the wrong order."], "structure": {"cell": {"a": 6.596, "b": 4.075, "c": 6.882, "beta": 108.21}, "sites": [["Li", "1a", 0, 0, 0], ["Li", "1e", 0.5, 0.5, 0], ["Ag", "1f", 0, 0.5, 0.5], ["Np", "1g", 0.5, 0, 0.5], ["Se", "2m", 0.2535, 0, 0.7575], ["Se", "2n", 0.2458, 0.5, 0.2488]], "relaxed_in": "r²SCAN", "starting_structure": "a calculated one from the Alexandria database"}, "values": {"mean_charges_e": {"Li": 0.9, "Ag": 0.44, "Np": 1.89, "Se": -1.03}, "charges_of_unlike_sites_e": {"Se1": -0.99, "Se2": -1.07}, "mean_basin_volumes_Å3": {"Li": 3.9, "Ag": 18.6, "Np": 19.8, "Se": 32.4}}, "ground_state": {"method": "r²SCAN", "program": "our DFT code", "energy_above_hull_meV_per_atom": null, "magnetic_order": "antiferromagnetic"}, "notes_on_the_results": {"notes": ["The remaining notes are on the crystal's structure and ground state.", "The d and f electrons can settle in several states here, and a plain start needn't reach the lowest. So after a first relaxation and search of the magnetic orders, our DFT code searched for it, on coarse settings and with no symmetry imposed. The r²SCAN structure and order were then found again, starting from that search's orbitals. A lower state may still exist, as in a larger cell. The crystal isn't compared with competing phases, since their orbitals weren't searched in that way. The ground state wasn't run with spin–orbit coupling, since such a run can't be started from chosen orbitals here."]}, "run_times": {"this_property": ["Our DFT code, r²SCAN single point with Bader charges (16 atoms, 240 k-points, spin-polarised): 8.1 min on 4 vCPUs (Intel Xeon)."]}}